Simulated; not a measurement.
{"formula": "C13H15CuN3O5", "space_group": "Pc", "property": "magnetic ground state among collinear orders", "method": {"name": "r²SCAN+rVV10", "program": "dft", "known_error": "On insulators without a U in our tests, it told rightly whether a magnet has a net moment or is an antiferromagnet in 124 of 135, missed measured ordered moments by 0.4 μB on average, and gave an order to 9 of 22 that really have none. Its competing phases and elements may have used any of our builds. Put on one zero, their energies agreed within 0.13 meV per atom in nine of ten, but about one magnetic run in fifty ended in another state."}, "notes": ["The moments are spins alone, and a site's is that within a sphere whose radius is about 0.4 of its atom's shortest bond.", "A label such as N1 counts that element's sites, in the structure's order.", "r²SCAN binds monovalent Cu in oxides too weakly against divalent Cu and the metal, by about 0.1 eV for each Cu atom in our test against measurement. So it makes Cu₂O unstable against CuO and Cu, though the real one is stable.", "Without a U, the gap in r²SCAN+rVV10 of a compound with moments on an open d shell can be several times too narrow."], "caution": "Some of these results are doubtful; see the notes after them.", "values": {"magnetic_order": "antiferromagnetic", "kind_of_order_is_decided_in_this_method": false, "net_moment_μB_per_formula_unit": 0.0, "site_moments_μB": {"N1": [0.05, -0.05], "N3": [0.05, -0.05], "Cu": [0.65, -0.65], "O2": [0.07, -0.07], "O4": [0.07, -0.07]}, "list_of_orders": [{"order": "spins opposed in none of the Cu–Cu pairs at 5.21 Å, none at 7.80 Å and all at 8.84 Å", "energy_meV_per_magnetic_atom": -0.3}, {"order": "the ground state's order (spins opposed in all of the Cu–Cu pairs at 5.21 Å, none at 7.80 Å and none at 8.84 Å)", "energy_meV_per_magnetic_atom": -0.3}, {"order": "spins opposed in all of the Cu–Cu pairs at 5.21 Å, all at 7.80 Å and none at 8.84 Å", "energy_meV_per_magnetic_atom": -0.3}, {"order": "spins opposed in none of the Cu–Cu pairs at 5.21 Å, all at 7.80 Å and all at 8.84 Å", "energy_meV_per_magnetic_atom": -0.2}, {"order": "parallel spins", "energy_meV_per_magnetic_atom": 0}]}, "structure": {"cell": {"a": 8.845, "b": 7.796, "c": 10.399, "beta": 103.75}, "sites": [["N", "2a", 0, 0.0941, 0], ["N", "2a", 0.1946, 0.2425, 0.9236], ["N", "2a", 0.5784, 0.1162, 0.4353], ["H", "2a", -0.0513, 0.3961, 0.13], ["H", "2a", 0.078, 0.4527, 0.7262], ["H", "2a", 0.0416, 0.0303, 0.1971], ["H", "2a", 0.1501, 0.2564, 0.383], ["H", "2a", 0.3265, 0.2505, 0.6088], ["H", "2a", 0.3995, 0.2983, 0.0609], ["H", "2a", 0.4346, 0.4245, 0.8375], ["H", "2a", 0.538, 0.0824, 0.2338], ["H", "2a", 0.594, 0.4441, 0.4108], ["H", "2a", 0.6048, 0.1638, 0.6349], ["H", "2a", 0.5873, 0.4583, 0.7545], ["H", "2a", 0.7667, 0.1847, 0.1897], ["H", "2a", 0.8738, 0.2502, 0.3249], ["H", "2a", 0.883, 0.4567, 0.7364], ["H", "2a", 0.9763, 0.1766, 0.8077], ["Cu", "2a", 0.7923, 0.0204, 0.4575], ["C", "2a", 0.0543, 0.1723, 0.9056], ["C", "2a", 0.0894, 0.0928, 0.1229], ["C", "2a", 0.2349, 0.17, 0.1528], ["C", "2a", 0.2843, 0.2414, 0.0465], ["C", "2a", 0.2703, 0.2156, 0.3971], ["C", "2a", 0.3306, 0.1702, 0.2891], ["C", "2a", 0.3684, 0.2133, 0.523], ["C", "2a", 0.4859, 0.1207, 0.3137], ["C", "2a", 0.5227, 0.1639, 0.5389], ["C", "2a", 0.5603, 0.4416, 0.8507], ["C", "2a", 0.6418, 0.2883, 0.9245], ["C", "2a", 0.9216, 0.3475, 0.5566], ["C", "2a", 0.9587, 0.474, 0.6689], ["O", "2a", 0.6439, 0.2701, 0.0442], ["O", "2a", 0.7021, 0.1822, 0.8571], ["O", "2a", 0.8367, 0.1458, 0.2722], ["O", "2a", 0.8728, 0.2005, 0.5852], ["O", "2a", 0.9411, 0.3891, 0.4459]], "relaxed_in": "r²SCAN+rVV10", "starting_structure": "a measured one from the Crystallography Open Database"}, "ground_state": {"method": "r²SCAN+rVV10", "program": "dft", "energy_above_hull_meV_per_atom": 196}, "notes_on_the_results": {"notes": ["By their coarse meshes of k-points, the list's energies can be several meV off.", "The lowest orders that were compared lie within 1 meV per magnetic atom of each other, so in this method the crystal would order only below about 10 K, if at all, unless other pairs of spins couple more strongly.", "Its volume ends 6% smaller than in the measured structure from which it began. The calculation leaves out thermal and zero-point expansion.", "The magnetic order is undecided, since the lowest states are too close to rank with confidence. One of them has a net moment of 1.0 μB per formula unit, and the values are for another. Spins are opposed in all of the Cu–Cu pairs at 5.21 Å. The spins form alternating (001) layers, 5.1 Å apart.", "This is the lowest state found from 13 collinear starts. The list's distances and energies, per Cu, are from rougher runs with fewer k-points, on the structure relaxed from parallel spins. With the full k-points, and relaxed only where that promised a gain, this state lies 0.3 meV per Cu below parallel spins. Relaxing this order promised next to no gain, so its structure is the one to which the parallel start relaxed. The gap depends on the order: in r²SCAN+rVV10 and on the same k-points, another state, with a net moment of 1.0 μB per formula unit, has a gap that is 0.06 eV narrower. The list leaves out further states, from −0.1 up."]}}